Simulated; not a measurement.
{"formula": "C5H8N4O2", "space_group": "Pca2_1", "property": "effective masses", "method": {"name": "r²SCAN+rVV10 without spin–orbit coupling or phonons, as the bare bands' conductivity masses, averaged over each edge's carriers at 300 K", "program": "The DFT code and BoltzTraP2 26.3.1"}, "notes": ["A carrier's mass is the harmonic mean over directions.", "The distance to the next band is the least at one k-point, among the states within 0.1 eV of the edge.", "A density-of-states mass gives the effective density of states at 300 K, and can lie under the conductivity mass where a band isn't parabolic.", "Values are capped at 50 mₑ. A heavier mass is only rough, and the interpolation's noise can make it far too light.", "Coordinates of k are in the reciprocal axes of the conventional cell.", "The remaining notes are on the crystal's structure and ground state.", "In a crystal of molecules, the gap in r²SCAN+rVV10 was typically 35 to 45% narrower than by G₀W₀ in our tests."], "caution": "Some of these results are doubtful; see the notes after them.", "values": {"electron_mass_mₑ": 13, "electron_masses_by_direction_mₑ": {"along c": 6.3, "along a": 16, "along b": "over 50"}, "electron_density_of_states_mass_mₑ": 16, "effective_density_of_conduction_states_at_300_K_per_cm3": 1.6e+21, "conduction_bottom_at": "zone-boundary point k = (0, 0.5, 0)", "distance_to_the_next_conduction_band_eV": 0.0, "hole_mass_mₑ": 25, "hole_masses_by_direction_mₑ": {"along c": 12, "along a": 32, "along b": "over 50"}, "hole_density_of_states_mass_mₑ": 12, "effective_density_of_valence_states_at_300_K_per_cm3": 1.1e+21, "valence_top_at": "Γ", "distance_to_the_next_valence_band_eV": 0.0}, "structure": {"cell": {"a": 9.671, "b": 10.93, "c": 6.395}, "sites": [["C", "4a", 0.0302, 0.1784, 0], ["C", "4a", 0.0639, 0.0468, 0], ["C", "4a", 0.122, 0.584, 0.1825], ["C", "4a", 0.1245, 0.2556, 0.1332], ["C", "4a", 0.1604, 0.4576, 0.2549], ["H", "4a", 0.0128, 0.6023, 0.2109], ["H", "4a", 0.0382, 0.2129, 0.8399], ["H", "4a", 0.0771, 0.8086, 0.5484], ["H", "4a", 0.1341, 0.4421, 0.4188], ["H", "4a", 0.1419, 0.5957, 0.0158], ["H", "4a", 0.182, 0.6527, 0.2668], ["H", "4a", 0.211, 0.0336, 0.4943], ["H", "4a", 0.2299, 0.4376, 0.7342], ["O", "4a", 0.0808, 0.3716, 0.1312], ["O", "4a", 0.2259, 0.2201, 0.2254], ["N", "4a", 0.0278, 0.0434, 0.4977], ["N", "4a", 0.0448, 0.8512, 0.9886], ["N", "4a", 0.1757, 0.8742, 0.9859], ["N", "4a", 0.1894, 0.9962, 0.9925]], "relaxed_in": "r²SCAN+rVV10", "starting_structure": "a measured one from the Crystallography Open Database"}, "ground_state": {"method": "r²SCAN+rVV10", "program": "dft", "energy_above_hull_meV_per_atom": 258, "magnetic_order": "none"}, "notes_on_the_results": {"notes": ["Electrons, whose edge lies at the zone-boundary point k = (0, 0.5, 0): 6.29 mₑ along c, 15.5 along a and 110 along b, with a harmonic mean of 12.9. Their density-of-states mass, with all bands and valleys, is 15.9 mₑ. At the edge's own wavevector, the next band lies 0.10 eV higher. Among the states within 0.1 eV of the edge, that vertical distance falls to zero.", "The valence band comes within 0.02 eV of its top at the zone-boundary point k = (0, 0.5, 0) too.", "Holes, whose edge lies at Γ: 11.7 mₑ along c, 31.6 along a and 310 along b, with a harmonic mean of 24.9. Their band comes within 0.02 eV of that edge at the zone-boundary point k = (0, 0.5, 0), where the gap counts as direct. Their density-of-states mass, with all bands and valleys, is 12.3 mₑ. At the edge's own wavevector, the next band lies 0.05 eV lower. Among the states within 0.1 eV of the edge, that vertical distance falls to zero.", "A check of the slopes at some points suggests that the interpolation makes the electrons about 8% too heavy.", "The remaining notes are on the crystal's structure and ground state.", "Its volume ends 5% smaller than in the measured structure from which it began. The calculation leaves out thermal and zero-point expansion."], "on_the_method": {"known_error": "We have no test on crystals of molecules or on bands as narrow as its electrons' and holes', whose masses depend strongly on the functional, and whose real carriers often hop as small polarons."}}, "run_times": {"this_property": ["r²SCAN+rVV10 single point with band energies, 7 runs (76 atoms, 16 k-points): from 7 s (bands at 1 k-point) to 4.0 min (bands at 176 k-points) on 16 vCPUs, summing to 12 min.", "BoltzTraP2, band interpolation and Boltzmann transport (76 atoms, 10 bands, 555 irreducible k-points): 9 s on 4 vCPUs (AMD EPYC).", "Together these used 3.3 vCPU-hours."]}}